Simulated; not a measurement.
{"material": "amorphous SiO₂/largely crystalline HfO₂ with an oxide layer of 75% Mg and 25% Zr", "family": "dipole layers between amorphous silica and largely crystalline hafnia", "design": {"dopant": "Zr", "codopant": "Mg", "share": 75}, "added_cations_1e14_per_cm2": {"Mg": 5.44, "Zr": 1.81}, "method": "Learned potentials made this structure. NEP89 quenched the two films, and PET-MAD relaxed them, and then, with every mass set to 25 u, melted the middle of the stack at 5000 K, held it at 3200 K for 4.5 ps, cooled it to 1400 K in 9 ps and then to 100 K, and relaxed it. r²SCAN at 500 eV (PAW, Γ point, dipole correction) then relaxed it for up to 12 steps, towards 0.12 eV/Å. Atoms tagged 0 stayed where the potentials put them, and those tagged 2 moved as one body. The undoped stacks' and crystalline oxides' values were calculated beforehand in the DFT code, with the same PAW files. A threshold shift is the vacuum step of a blank, which is the same stack with a layer of HfO₂, less this stack's.", "check_against_measurements": "This method missed its check: for six elements, differences between mean shifts were 0.32 V off, where 0.25 was allowed and predicting no change gives 0.44. That supports a large change's direction, and not its size. The other quantities are unchecked. No measured shift was compared for Zr.", "limits": "There is no silicon channel, gate metal or fixed charge, and the layer was put at the interface by hand. The potentials have no explicit long-range electrostatics. PET-MAD's energies favour large dipoles more than r²SCAN's do, so it probably exaggerates differences between layers. The slab's free faces can set its gap. The melt's height is fixed by an assumed volume for each oxide, which the added thickness mostly repeats.", "note": "This is one small glass. Its step scatters from glass to glass by 0.6 to 1.2 V, depending on the layer, so only the mean of many is a prediction. A state's shares are as the DFT code divides it among the atoms, and another division would give other shares.", "zero_of_the_shifts": "The blank only adds HfO₂ to HfO₂, which should shift nothing, yet its vacuum step lies 0.26 ± 0.05 V from that of the stack with no layer, for an unknown cause. So the zero of these shifts is unsure by about that much, and those from the blank were mostly more negative than the measured ones. This layer's mean shift is negative from the blank and positive from the stack with no layer, so the calculation doesn't show which way it moves a threshold.", "threshold_shift_of_all_cells_V": {"mean": -0.155, "standard_error": 0.074, "cells": 128, "mean_from_the_stack_with_no_layer": 0.11}, "r2SCAN": {"vacuum_step_hafnia_less_silica_eV": -0.307, "slab_gap_eV": 3.767, "highest_filled_state_shares": {"O": 0.94, "Si": 0.01, "Hf": 0.04, "Mg": 0.01, "Zr": 0.0}, "lowest_empty_state_shares": {"O": 0.68, "Si": 0.27, "Hf": 0.01, "Mg": 0.02, "Zr": 0.03}, "threshold_shift_V": -1.31, "largest_force_left_eV_per_angstrom": 0.101, "dopants": {"Mg": {"effective_coordination_number": 4.27, "oxygen_bond_angstrom": 2.005, "share_of_its_oxygens_on_Si": 0.48, "share_of_its_oxygens_on_Hf": 0.65}, "Zr": {"effective_coordination_number": 4.77, "oxygen_bond_angstrom": 2.031, "share_of_its_oxygens_on_Si": 0.67, "share_of_its_oxygens_on_Hf": 0.44}}, "Si_O_Si_bridges": 39, "oxygens_on_one_Si": 17, "O_O_bonds": 0}, "structure_from_the_learned_potentials": {"cell_angstrom": [10.5, 10.5, 28.0], "elements": "O O O O Si O Si O O O O O Si O O Si Si Si O Si Si O O O Si O Si O O Si O O O Si O O O O O Si Si O O Si O O O O O Si Si O O O O O O Si Si O Si O O O Si Si O O Si O O Si O O Hf Hf O O O O O O O O O Hf Hf O Hf O Hf Hf Hf Hf O O Hf O Hf O O O O O O O O Hf Hf O Hf Hf Hf O O O Hf O O O O O O Hf O Hf O O O O O O Hf Hf O O O Hf O O O O Hf Hf O O O Mg O Zr Mg Mg O O Mg O Zr O O Mg O Mg", "tags": "101100001101111010111001000011101101111100010001011101000000111001010010112112121122211212111222212212111212222211222221211211111212212111122212111111111111111111", "positions_angstrom": [[2.986, 7.309, 10.441], [8.443, 6.073, 7.637], [7.409, 5.646, 18.677], [4.887, 8.814, 11.132], [9.724, 2.888, 8.118], [2.887, 0.908, 7.823], [4.263, 3.494, 6.791], [10.034, 6.24, 5.627], [0.649, 9.221, 9.99], [1.086, 3.697, 11.905], [4.219, 4.968, 6.124], [2.665, 9.014, 12.452], [4.877, 3.778, 9.88], [4.858, 5.369, 9.785], [9.713, 9.006, 15.388], [7.697, 0.242, 5.648], [4.223, 2.162, 14.123], [8.454, 5.959, 6.004], [6.396, 0.136, 12.033], [2.187, 3.592, 10.772], [2.618, 10.095, 13.757], [3.634, 6.554, 7.986], [2.22, 6.694, 5.821], [8.33, 2.974, 11.8], [1.938, 1.7, 6.736], [7.77, 4.581, 5.414], [6.352, 8.117, 5.908], [4.83, 7.526, 5.764], [10.342, 7.702, 12.927], [5.559, 10.183, 10.694], [7.862, 4.831, 9.968], [3.028, 2.708, 6.035], [8.882, 8.801, 8.758], [9.018, 5.574, 9.057], [8.655, 2.882, 6.931], [8.824, 2.266, 9.354], [4.115, 6.76, 12.757], [0.997, 10.381, 13.647], [1.981, 2.148, 9.966], [7.868, 3.219, 10.299], [7.491, 9.409, 8.291], [9.236, 10.458, 5.205], [0.541, 7.594, 7.722], [0.95, 3.635, 15.844], [6.641, 9.567, 5.176], [3.904, 3.24, 8.383], [10.012, 4.357, 8.753], [6.623, 9.966, 9.526], [6.643, 8.289, 7.491], [3.371, 6.082, 9.501], [7.238, 9.567, 13.11], [4.389, 0.724, 10.058], [7.672, 0.173, 7.282], [2.222, 3.618, 16.87], [0.144, 10.117, 7.489], [0.609, 8.67, 5.321], [5.844, 3.1, 6.62], [0.024, 8.908, 8.57], [0.727, 7.261, 6.122], [7.322, 1.73, 5.096], [3.263, 1.512, 9.244], [3.466, 0.898, 13.313], [2.254, 4.91, 9.788], [1.306, 0.767, 5.564], [0.179, 10.134, 5.859], [3.713, 7.907, 11.785], [0.671, 2.4, 7.537], [3.66, 3.589, 13.79], [3.73, 6.478, 6.388], [7.495, 7.1, 5.362], [6.242, 2.942, 9.992], [7.357, 3.101, 6.002], [7.507, 8.188, 12.318], [7.69, 3.666, 17.184], [7.372, 7.185, 22.476], [0.974, 3.762, 18.801], [3.831, 3.324, 11.02], [8.52, 1.935, 22.904], [2.115, 2.088, 18.953], [8.846, 3.686, 21.091], [3.119, 6.038, 15.693], [10.142, 5.375, 19.263], [3.27, 5.431, 22.901], [0.872, 3.682, 20.898], [0.833, 8.934, 22.856], [0.907, 0.328, 18.682], [8.785, 2.029, 17.472], [8.521, 8.933, 22.904], [6.333, 3.837, 18.7], [6.121, 3.687, 20.891], [9.938, 0.503, 14.893], [3.654, 1.955, 17.602], [0.873, 7.085, 18.73], [7.372, 3.685, 22.477], [3.276, 8.938, 22.9], [6.08, 8.936, 22.845], [4.712, 8.937, 21.371], [4.041, 1.683, 15.675], [9.964, 8.935, 21.382], [3.275, 1.935, 22.9], [0.069, 6.635, 16.979], [3.592, 3.685, 21.083], [0.835, 2.398, 14.815], [0.498, 4.876, 14.85], [2.172, 5.364, 18.843], [3.596, 7.186, 21.091], [2.661, 10.478, 17.749], [4.711, 1.937, 21.37], [7.375, 0.184, 22.477], [0.831, 1.936, 22.859], [9.963, 1.936, 21.383], [2.125, 3.684, 22.481], [6.304, 0.028, 18.8], [0.098, 8.978, 19.142], [8.844, 7.188, 21.086], [6.075, 5.436, 22.848], [2.125, 7.185, 22.481], [6.122, 7.184, 20.889], [0.874, 7.188, 20.897], [4.966, 5.534, 19.272], [3.595, 0.188, 21.084], [5.066, 7.265, 17.165], [5.222, 10.485, 17.122], [2.13, 0.184, 22.482], [3.119, 9.344, 15.096], [3.776, 8.953, 16.947], [10.264, 3.648, 17.048], [10.086, 1.966, 19.207], [7.965, 0.635, 16.249], [0.828, 5.439, 22.849], [8.275, 6.77, 15.777], [8.518, 5.438, 22.9], [4.709, 5.434, 21.373], [3.654, 5.63, 17.454], [6.079, 1.938, 22.844], [4.967, 8.966, 19.294], [2.587, 7.692, 17.924], [10.026, 7.041, 15.095], [7.371, 8.882, 18.165], [8.848, 0.185, 21.091], [0.874, 0.184, 20.901], [6.123, 0.184, 20.891], [6.245, 7.248, 18.791], [9.959, 5.438, 21.376], [9.038, 5.341, 13.184], [8.964, 2.301, 14.281], [7.399, 1.765, 18.87], [8.846, 5.386, 17.357], [4.751, 3.801, 17.446], [8.915, 6.846, 11.947], [6.074, 0.678, 15.476], [3.648, 5.443, 14.009], [8.57, 10.495, 13.295], [10.481, 0.78, 16.916], [0.719, 9.177, 11.912], [5.84, 1.956, 13.983], [10.086, 3.633, 13.33], [4.914, 1.811, 19.187], [9.63, 6.626, 10.085], [7.491, 1.776, 13.05], [6.552, 9.425, 14.564], [7.844, 8.835, 16.154]]}, "structure_after_r2SCAN": {"cell_angstrom": [10.5, 10.5, 28.0], "elements": "O O O O Si O Si O O O O O Si O O Si Si Si O Si Si O O O Si O Si O O Si O O O Si O O O O O Si Si O O Si O O O O O Si Si O O O O O O Si Si O Si O O O Si Si O O Si O O Si O O Hf Hf O O O O O O O O O Hf Hf O Hf O Hf Hf Hf Hf O O Hf O Hf O O O O O O O O Hf Hf O Hf Hf Hf O O O Hf O O O O O O Hf O Hf O O O O O O Hf Hf O O O Hf O O O O Hf Hf O O O Mg O Zr Mg Mg O O Mg O Zr O O Mg O Mg", "tags": "101100001101111010111001000011101101111100010001011101000000111001010010112112121122211212111222212212111212222211222221211211111212212111122212111111111111111111", "positions_angstrom": [[2.959, 7.305, 10.467], [8.443, 6.073, 7.637], [7.189, 5.926, 18.473], [4.818, 8.931, 10.941], [9.724, 2.888, 8.118], [2.887, 0.908, 7.823], [4.263, 3.494, 6.791], [10.034, 6.24, 5.627], [0.664, 9.242, 9.968], [0.97, 3.765, 11.802], [4.219, 4.968, 6.124], [2.677, 9.108, 12.402], [4.866, 3.799, 9.9], [4.847, 5.386, 9.803], [9.644, 9.236, 15.26], [7.697, 0.242, 5.648], [4.083, 2.377, 13.94], [8.454, 5.959, 6.004], [6.311, 0.29, 11.958], [2.13, 3.62, 10.739], [2.618, 10.276, 13.634], [3.634, 6.554, 7.986], [2.22, 6.694, 5.821], [8.318, 3.04, 11.771], [1.938, 1.7, 6.736], [7.77, 4.581, 5.414], [6.352, 8.117, 5.908], [4.83, 7.526, 5.764], [10.271, 7.836, 12.832], [5.537, 10.301, 10.611], [7.836, 4.841, 9.898], [3.028, 2.708, 6.035], [8.881, 8.8, 8.754], [9.026, 5.576, 9.046], [8.655, 2.882, 6.931], [8.812, 2.273, 9.346], [4.318, 6.953, 12.7], [0.989, 10.543, 13.518], [1.928, 2.184, 9.923], [7.855, 3.246, 10.265], [7.491, 9.409, 8.291], [9.236, 10.458, 5.205], [0.541, 7.594, 7.722], [0.795, 3.911, 15.653], [6.641, 9.567, 5.176], [3.904, 3.24, 8.383], [10.012, 4.357, 8.753], [6.652, 10.031, 9.503], [6.643, 8.289, 7.491], [3.358, 6.102, 9.507], [7.184, 9.748, 13.002], [4.414, 0.845, 9.972], [7.672, 0.173, 7.282], [2.027, 3.902, 16.712], [0.144, 10.117, 7.489], [0.609, 8.67, 5.321], [5.844, 3.1, 6.62], [0.024, 8.908, 8.57], [0.727, 7.261, 6.122], [7.322, 1.73, 5.096], [3.242, 1.598, 9.213], [3.42, 1.076, 13.092], [2.242, 4.928, 9.744], [1.306, 0.767, 5.564], [0.179, 10.134, 5.859], [3.743, 8.021, 11.726], [0.671, 2.4, 7.537], [3.616, 3.816, 13.502], [3.73, 6.478, 6.388], [7.495, 7.1, 5.362], [6.23, 2.969, 10.003], [7.357, 3.101, 6.002], [7.449, 8.385, 12.191], [7.473, 3.96, 16.955], [7.126, 7.494, 22.249], [0.751, 4.046, 18.593], [3.778, 3.31, 10.966], [8.274, 2.245, 22.677], [1.905, 2.38, 18.766], [8.6, 3.996, 20.864], [2.902, 6.21, 15.466], [9.906, 5.667, 19.032], [3.023, 5.741, 22.674], [0.626, 3.992, 20.671], [0.587, 9.244, 22.63], [0.691, 0.631, 18.492], [8.569, 2.321, 17.199], [8.275, 9.243, 22.677], [6.11, 4.1, 18.477], [5.874, 3.997, 20.664], [9.92, 0.678, 14.735], [3.444, 2.227, 17.411], [0.675, 7.371, 18.542], [7.126, 3.995, 22.25], [3.029, 9.248, 22.673], [5.833, 9.246, 22.618], [4.465, 9.247, 21.144], [3.708, 1.965, 15.46], [9.717, 9.245, 21.155], [3.028, 2.245, 22.673], [-0.065, 6.851, 16.793], [3.345, 3.995, 20.856], [0.761, 2.679, 14.603], [0.305, 5.128, 14.652], [1.949, 5.645, 18.663], [3.35, 7.495, 20.864], [2.435, 10.756, 17.597], [4.465, 2.247, 21.144], [7.129, 0.493, 22.25], [0.584, 2.246, 22.632], [9.717, 2.246, 21.156], [1.879, 3.993, 22.254], [6.152, 0.353, 18.598], [-0.119, 9.271, 18.912], [8.598, 7.498, 20.859], [5.828, 5.746, 22.621], [1.879, 7.495, 22.255], [5.876, 7.493, 20.662], [0.628, 7.498, 20.67], [4.734, 5.826, 19.049], [3.348, 0.497, 20.857], [4.867, 7.519, 16.951], [4.991, 10.901, 16.982], [1.883, 0.494, 22.256], [3.124, 9.619, 15.005], [3.646, 9.244, 16.926], [10.076, 3.91, 16.812], [9.854, 2.268, 18.967], [7.732, 0.797, 16.186], [0.581, 5.749, 22.622], [8.131, 7.032, 15.615], [8.271, 5.747, 22.674], [4.462, 5.744, 21.146], [3.424, 5.904, 17.252], [5.833, 2.248, 22.617], [4.71, 9.279, 19.019], [2.388, 7.938, 17.718], [9.891, 7.242, 14.946], [7.158, 9.15, 18.01], [8.601, 0.495, 20.864], [0.627, 0.494, 20.675], [5.876, 0.494, 20.664], [6.03, 7.506, 18.587], [9.713, 5.748, 21.15], [8.855, 5.488, 13.019], [8.846, 2.492, 14.307], [7.203, 2.092, 18.651], [8.646, 5.654, 17.185], [4.556, 4.073, 17.214], [8.829, 7.007, 11.84], [5.905, 0.824, 15.326], [3.739, 5.639, 13.906], [8.503, 10.698, 13.186], [10.312, 1.074, 16.702], [0.736, 9.261, 11.872], [5.708, 2.152, 13.909], [9.943, 3.787, 13.201], [4.718, 2.157, 18.994], [9.635, 6.65, 10.039], [7.394, 1.957, 13.066], [6.478, 9.612, 14.437], [7.76, 9.098, 16.036]]}, "run_times": ["melt and quench of 2 cells with the learned potential PET-MAD, 64 runs (162 atoms): 2,016 to 4,498 s each on 4 vCPUs (AMD EPYC, Intel Xeon).", "r²SCAN relaxation, 128 runs (162 atoms): 100 to 1,011 s each on 16 vCPUs (AMD EPYC, Intel Xeon).", "HSE06 single point, 4 runs (162 atoms): 415 to 846 s each on 16 vCPUs (AMD EPYC, Intel Xeon)."]}